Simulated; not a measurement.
{"formula": "SiO2", "space_group": "Cm", "property": "relaxed structure and formation energy", "method": {"name": "r²SCAN", "program": "dft", "known_error": "On oxides and halides in our tests, it missed measured formation enthalpies by 0.07 eV per atom and volumes by 1% on average. Its competing phases and elements may have used any of our builds. Put on one zero, their energies agreed within 0.13 meV per atom in nine of ten, but about one magnetic run in fifty ended in another state."}, "notes": ["The hull is built from a list of measured and predicted phases of these elements, in the same method. Most of those were relaxed by a learned potential and then loosely by DFT, which in a few left the potential's cell as it was.", "A label such as Si1 counts that element's sites, in the structure's order.", "The formation energy is relative to diamond Si and O₂ molecules.", "A real form can lie above another if it is made at high pressure or temperature. DFT can also misrank two forms, as r²SCAN puts rutile above anatase, and hcp Co above bcc.", "The gap in r²SCAN is typically 20 to 30% too narrow, by our tests."], "caution": "Some of these results are doubtful; see the notes after them.", "values": {"formation_energy_eV_per_atom": -3.001, "energy_above_hull_meV_per_atom": 21, "cohesive_energy_eV_per_atom": 6.45, "band_gap_eV": 6.39, "gap_is_direct": true, "least_direct_gap_eV": 6.39, "density_g_per_cm3": 1.77, "volume_Å3_per_atom": 18.79, "magnetic_order": "none", "dimensions_of_bonding": 3, "is_polar": true, "nearest_neighbours_Å": {"Si–O": 1.6}, "neighbours": {"Si1, Si2, Si3, Si4, Si5 and Si6": "4 O at 1.60 to 1.62 Å [SiO₄ tetrahedron]", "O1, O2, O3, O4, O5, O6, O7, O9, O10, O11, O12, O13 and O14": "2 Si at 1.60 to 1.62 Å (145 to 159° apart)", "O8": "2 Si at 1.60 Å (175° apart)"}, "shortest_distances_of_other_pairs_Å": {"Si–Si": 3.08}, "lowest_mixture_of_other_formulas": [{"formula": "Si6O13", "space_group": "C2/m", "share_of_atoms": 0.745, "formation_energy_eV_per_atom": -2.693, "structure_is_from": "the Materials Project"}, {"formula": "Si5O8", "space_group": "P1", "share_of_atoms": 0.255, "formation_energy_eV_per_atom": -2.453, "structure_is_from": "the Materials Project"}], "energy_above_that_mixture_meV_per_atom": -369}, "measured": ["Measured at 298 K: a = 10.336 Å, b = 15.018 Å, c = 8.864 Å and β = 105.36° (Yang et al., Journal of the American Chemical Society, 2004; COD 4112882). The relaxed volume is 2.0% larger. In the measured cell, the relaxed fractional coordinates put the farthest atom 0.37 Å from its measured place.", "Measured on SiO2 (phase not stated): band gap 9.0 eV (300 K).", "Measured on SiO2 (amorphous): band gap 9.3 eV (photoconductivity).", "Measured on SiO2 (amorphous, silica glass): cohesive energy 6.42 eV per atom (mean atomisation enthalpy).", "Measured on SiO2 (quartz, P3121): cohesive energy 434 kcal/mol.", "Measured on SiO2 (α-quartz, P3121): cohesive energy 1857 kJ/mol, or 6.416 eV per atom (298 K, atomisation enthalpy at 25 °C).", "Measured on SiO2 (amorphous, fused quartz): density 2200 kg/m³ (298 K).", "Measured on SiO2 (low-tridymite): density 2.26 g/cm³ (298 K).", "Measured on SiO2 (phase not stated): density 2.6 g/cm³ (not fused silica).", "Measured on SiO2 (phase not stated): formation enthalpy -910.9 kJ/mol (298 K).", "Measured on SiO2 (low-quartz, P3121): formation enthalpy -910.6 kJ/mol (298 K).", "Measured on SiO2 (phase not stated): formation enthalpy -910.9 kJ/mol, or -3.147 eV/atom (298.15 K, solid).", "Measured on SiO2 (P42/mnm): optical gap 8.75 eV (single crystal, 290 K, optical absorption threshold).", "Measured: volume 18.43 Å³/atom (298 K, diffraction)."], "structure": {"cell": {"a": 10.437, "b": 15.082, "c": 8.926, "beta": 105.6}, "sites": [["Si", "4b", 0, 0.1022, 0], ["Si", "4b", 0.0474, 0.2563, 0.7947], ["Si", "4b", 0.0985, 0.102, 0.3596], ["Si", "4b", 0.2077, 0.3975, 0.0193], ["Si", "4b", 0.2513, 0.2448, 0.5845], ["Si", "4b", 0.3054, 0.398, 0.3781], ["O", "2a", 0.0327, 0, 0.9714], ["O", "2a", 0.1469, 0, 0.3822], ["O", "2a", 0.6618, 0, -0.0016], ["O", "2a", 0.7705, 0, 0.4044], ["O", "4b", 0.0576, 0.1632, 0.8862], ["O", "4b", 0.069, 0.1291, 0.1785], ["O", "4b", 0.091, 0.3364, 0.9174], ["O", "4b", 0.1439, 0.2516, 0.6827], ["O", "4b", 0.2134, 0.1645, 0.4612], ["O", "4b", 0.237, 0.3696, 0.2001], ["O", "4b", 0.2494, 0.3373, 0.4934], ["O", "4b", 0.3407, 0.3839, 0.9617], ["O", "4b", 0.3968, 0.2254, 0.6964], ["O", "4b", 0.4649, 0.3856, 0.4165]], "relaxed_in": "r²SCAN", "before_relaxation": {"source": "a measured one from the Crystallography Open Database", "space_group": "Cm", "cell": {"a": 10.336, "b": 15.018, "c": 8.864, "beta": 105.36}, "sites": [["Si", "4b", 0, 0.0974, 0], ["Si", "4b", 0.0472, 0.2583, 0.8081], ["Si", "4b", 0.0995, 0.0975, 0.3653], ["Si", "4b", 0.2076, 0.3958, 0.028], ["Si", "4b", 0.2483, 0.2467, 0.592], ["Si", "4b", 0.3009, 0.3954, 0.3834], ["O", "2a", 0.021, 0, 0.9389], ["O", "2a", 0.1482, 0, 0.4302], ["O", "2a", 0.6733, 0, 0.0095], ["O", "2a", 0.7824, 0, 0.4087], ["O", "4b", 0.0668, 0.1728, 0.9185], ["O", "4b", 0.0813, 0.1125, 0.1802], ["O", "4b", 0.0855, 0.3347, 0.9381], ["O", "4b", 0.1501, 0.2683, 0.7012], ["O", "4b", 0.2029, 0.1582, 0.4899], ["O", "4b", 0.2201, 0.3688, 0.2074], ["O", "4b", 0.2545, 0.3435, 0.5188], ["O", "4b", 0.3406, 0.3857, 0.9654], ["O", "4b", 0.3969, 0.2241, 0.6998], ["O", "4b", 0.4588, 0.3766, 0.4033]]}}, "notes_on_the_results": {"notes": ["DFT reaches this structure both by itself and after a learned potential has taken the relaxation's first steps. No distortion of lower symmetry was looked for, except any that an order of spins or orbitals brings, so the crystal may be unstable against one.", "The crystal's relaxation moved far from the starting structure.", "Through its 4 O, each Si shares corners with 4 Si (Si–O–Si 145 to 175°).", "The crystal lies 21 meV per atom above another structure of this formula, a measured one (COD 9005017) in space group P3_221. That structure has a formation energy of −3.021 eV per atom and 12.6 Å³ per atom, and is listed with 9 atoms in its primitive cell. On its own mesh of k-points, that structure's gap is 6.6 eV in r²SCAN.", "No moments survive from a start with parallel spins.", "The band gap is direct, at Γ. The valence bands are as high at the zone-boundary point k = (0, 0, 0.5), to within 0.01 eV. Here k is in the reciprocal axes of the conventional cell."]}, "run_times": {"relaxation_and_ground_state": ["The learned potential PET-MAD, first guess at the structure, which DFT may not use (36 atoms): 29 s on 4 vCPUs (AMD EPYC).", "r²SCAN single point, 2 runs (36 atoms, 18 k-points, spin-polarised): 30 to 40 s each on 4 vCPUs.", "r²SCAN relaxation, 2 runs (36 atoms): 4 s (64 k-points, 2 steps) and 6 s (18 k-points, 14 steps) on one H100 GPU.", "r²SCAN relaxation (36 atoms, 12 k-points, 7 steps): 8 s on 16 vCPUs (AMD EPYC 9R45).", "r²SCAN relaxation (36 atoms, 18 k-points, 15 steps): 2.7 min on 4 vCPUs (Intel Xeon 6975P-C).", "r²SCAN single point with band energies (36 atoms, 18 k-points, bands at 44 k-points): 35 s on 16 vCPUs (AMD EPYC).", "r²SCAN single point with band energies (36 atoms, 18 k-points, bands at 20 k-points): 59 s on 4 vCPUs (Intel Xeon 6975P-C).", "Together these used 33 vCPU-minutes and 10 s of an H100."]}}